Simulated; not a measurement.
{"formula": "CaLaIrGe2", "space_group": "C2/m", "property": "Mössbauer parameters", "of": {"nucleus": "193Ir"}, "method": {"name": "r²SCAN", "program": "dft", "known_error": "These runs use's own PAW data, which differ from the ground state's."}, "notes": ["Spin–orbit coupling is left out, which can move the gradients at and beside Ir. In our tests it moved some heavy elements' by next to nothing, and Bi's in Bi₂Se₃ by over half."], "values": {"sites": {"Ir": {"isomer_shift_mm_per_s": 0.74, "quadrupole_splitting_mm_per_s": 6.28, "Vzz_1e21_V_per_m2": 40.4, "asymmetry": 0.21, "Vzz_axis": "at 87° to its shortest bond (to Ge)"}}}, "structure": {"cell": {"a": 11.037, "b": 4.313, "c": 11.003, "beta": 116.34}, "sites": [["Ca", "4i", 0.097, 0, 0.4002], ["La", "4i", 0.2913, 0, 0.8496], ["Ir", "4i", 0.4337, 0, 0.184], ["Ge", "4i", 0.0353, 0, 0.9077], ["Ge", "4i", 0.3879, 0, 0.3865]], "relaxed_in": "r²SCAN", "starting_structure": "a calculated one from the Open Quantum Materials Database"}, "ground_state": {"method": "r²SCAN", "program": "dft", "energy_above_hull_meV_per_atom": 37, "magnetic_order": "none"}, "notes_on_the_results": {"notes": ["The parameters are for atoms at rest. Velocities are for the γ ray of 73 keV. The splitting has the sign of eQVzz, for the ground level's tabulated quadrupole moment Q of +751 mb (Stone, IAEA, INDC(NDS)-0833, 2021).", "By Löwdin's projections in the DFT code, Ir's d orbitals hold 8.15 electrons, and dxy + dx²−y² − (dxz + dyz)/2 − dz² is −0.21, with z along the axis of Vzz. These counts move charge from anions to cations, so they compare only between sites with like neighbours, and to about 0.03 electron. A positive imbalance makes Vzz more positive, but uneven p orbitals, which aren't counted, often outweigh it.", "The isomer shift is against Ir metal, from the density at the nucleus by a straight line that is fitted to the measured shifts of 7 sites. So few sites make the known error itself unsure, and five of them are complex ions, which we calculated in salts of our own choice."]}, "run_times": {"this_property": ["r²SCAN single point with electric field gradients (10 atoms, 1,800 k-points): 58 s on 16 vCPUs (Intel Xeon).", "r²SCAN single point with electric field gradients on a coarser k-mesh as a check (10 atoms, 960 k-points): 1.7 min on 4 vCPUs (Intel Xeon).", "r²SCAN single point (10 atoms, 450 k-points): 40 s on 16 vCPUs (Intel Xeon).", "Together these used 33 vCPU-minutes."]}}